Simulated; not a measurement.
{"formula": "LaRhSi", "space_group": "P2_13", "property": "surface energy and work function", "of": {"face": "(1 0 0)", "termination": "Rh, with La at 0.38 Å beneath it as cut"}, "method": {"name": "r²SCAN on a slab", "program": "dft", "known_error": "In our r²SCAN tests, work functions were 0.2 eV too low on average and up to 0.7 (37 faces of 16 crystals), and five elements' mean surface energies within 21% of measurement; compounds' are untested."}, "notes": ["The surface stress is rough: in our test on one face of a metal, it went from 0.8 to 1.9 N/m with the mesh and the thickness.", "The cut breaks 14.7 La–Si (3.29 to 3.58 Å), 9.8 La–La (3.92 Å), 9.8 La–Rh (3.16 Å) and 4.9 Rh–Si (2.32 Å) bonds per nm², for the two new faces together.", "The slab is bare and stoichiometric. A learned potential (PET-OMat) chose its cut and starting positions, from which r²SCAN relaxed it. A reconstruction may have been missed, and no other thickness was tried."], "structure": {"cell": {"a": 6.392}, "sites": [["La", "4a", 0.1119, 0.1119, 0.1119], ["Rh", "4a", 0.8282, 0.8282, 0.8282], ["Si", "4a", 0.4094, 0.4094, 0.4094]], "relaxed_in": "r²SCAN", "starting_structure": "a calculated one from the Materials Project", "slab": {"atoms": 24, "thickness_A": 12.8, "surface_cell": {"a": 6.39, "b": 6.39, "gamma": 90.0}}}, "values": {"surface_energy_J_per_m2": 1.42, "work_function_eV": 3.24, "tensile_surface_stress_averaged_over_directions_N_per_m": 0.9, "outer_atoms_move_out_from_slab_middle_A": {"Rh": -0.04}}, "ground_state": {"method": "r²SCAN", "program": "dft", "energy_above_hull_meV_per_atom": 0, "magnetic_order": "none"}, "notes_on_the_results": {"notes": ["Another cut of this face gives 1.46 J/m²."]}, "run_times": {"this_property": ["The learned potential PET-OMat, first guess at the structure, which DFT may not use (12 atoms): 13 s on 4 vCPUs (AMD EPYC).", "The learned potential PET-OMat, screening and relaxations of candidate slabs, 3 runs (at most 112 atoms): from 63 s (1 face) to 3.6 min (9 faces) on 16 vCPUs, summing to 6.3 min.", "r²SCAN relaxation in a fixed cell, 5 runs (cell with vacuum): from 45 s (36 atoms, 16 k-points, 6 steps) to 5.9 min (72 atoms, 12 k-points, 7 steps) on 16 vCPUs (AMD EPYC), summing to 12 min.", "r²SCAN single point, 8 runs: from 30 s (12 atoms, 891 k-points) to 4.4 min (72 atoms, 24 k-points, cell with vacuum) on 16 vCPUs (AMD EPYC), summing to 11 min.", "r²SCAN single point (12 atoms, 648 k-points): 81 s on 4 vCPUs (AMD EPYC).", "Together these used 8.0 vCPU-hours.", "These runs were for 5 cuts of its faces together."]}}